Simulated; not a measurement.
{"formula": "CaAg2GeSe4", "space_group": "Pmn2_1", "property": "a calculation that gave no result", "of": {"calculation": "band gap's change with temperature"}, "method": {"name": "the non-adiabatic theory of Allen, Heine and Cardona, with r²SCAN's electrons and harmonic phonons from displaced atoms in a supercell", "program": "VASP 6.6.1, and our DFT code for the ground state and the response to a field"}, "notes": ["The remaining notes are on the crystal's structure and ground state.", "r²SCAN+rVV10 puts Cu's and Ag's filled d levels too high, so such a compound's gap is typically 0.6 to 1.1 eV too narrow, and can close."], "structure": {"cell": {"a": 8.954, "b": 7.147, "c": 6.725}, "sites": [["Ag", "4b", 0.2394, 0.2105, 0], ["Ca", "2a", 0, 0.3252, 0.442], ["Ge", "2a", 0, 0.6926, 0.988], ["Se", "2a", 0, 0.3779, 0.8753], ["Se", "2a", 0, 0.7106, 0.3391], ["Se", "4b", 0.215, 0.8502, 0.8775]], "relaxed_in": "r²SCAN+rVV10", "starting_structure": "a calculated one from the Alexandria database"}, "ground_state": {"method": "r²SCAN+rVV10", "program": "our DFT code", "energy_above_hull_meV_per_atom": 79, "magnetic_order": "none"}, "notes_on_the_results": {"notes": ["In r²SCAN it has an imaginary phonon, of 4i meV, away from Γ, so there are no harmonic vibrations to average over. So soft a mode depends on the functional and the meshes, and needn't mean that the crystal distorts. That phonon's wave vector is (0.5, 0, 0.5), in the reciprocal axes of the cell that is given.", "The vibrations are calculated without rVV10, in the cell that was relaxed with it, so this may come from the calculation and not from the crystal."]}, "run_times": {"this_calculation": ["Our DFT code, r²SCAN single point (16 atoms, 72 k-points): 20 s on 4 vCPUs (AMD EPYC).", "Our DFT code, r²SCAN DFPT permittivity and Born charges with their ground state (16 atoms, 72 k-points, further k-points of its own for the field's response): 2.7 min on 16 vCPUs (AMD EPYC).", "The learned potential PET-OMAD, relaxation, and quasi-harmonic phonons in supercells (16-atom unit cell): 4.1 min on 4 vCPUs (AMD EPYC).", "The learned potential PET-MAD, relaxation, and quasi-harmonic phonons in supercells (16-atom unit cell): 4.1 min on 4 vCPUs (AMD EPYC)."]}}